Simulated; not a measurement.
{"property": "capture of carriers at a defect's level", "host": "α-quartz SiO₂", "formula": "SiO2", "space_group": "P3_221", "defect": "an interstitial Pt", "symbol": "Pt_i", "level": "(0/-1)", "series": ["Capture at the levels of Pt_i in α-quartz SiO₂", "Capture at the (0/-1) level of Pt_i in α-quartz SiO₂, alone and with a neighbouring defect", "Capture at the (0/-1) level of interstitials in α-quartz SiO₂", "Capture at the (0/-1) level of interstitial Pt, in several hosts"], "method": "Every value is calculated by DFT, and not measured, in our plane-wave PAW DFT code. Each is under its method's name: the screened hybrid HSE06; DD-r²SCAN, which is r²SCAN with a share of 1/ε∞ = 0.417 of unscreened exact exchange; the middle-range hybrid HISS; or plain r²SCAN, whose gap is too narrow. The cell has 144 sites, on r²SCAN's lattice, with one mean-value k-point and smooth cutoffs centred on 510 eV (HSE06 and HISS) and 570 eV (DD-r²SCAN and r²SCAN). Each charge's start came from a search of many sites, shapes and spins in r²SCAN and HSE06. HSE06 relaxed those starts. To find two states that a downhill path joins, one charge's structure is then given the other charge and relaxed. Each method relaxed both states at those spins, and followed each along the line through the minima, with closed shells kept unpolarised. Lower electronic states were searched for at both minima's structures, and not at the other points. The points take a looser SCF tolerance than the default, which moved a test's energy by under 0.2 meV. Where the carrier leaves its orbital on the defect, the difference of the two curves is extended as a straight line. Levels have Kumagai and Oba's correction (Phys. Rev. B 89, 195205), and count from that method's own band edges. The ions beyond the cell are added, as a second vibration that a point charge displaces, to the relaxation energies, Huang–Rhys factors, light, barriers and cross-sections. Cross-sections follow Alkauskas, Yan and Van de Walle (Phys. Rev. B 90, 075202), on each method's anharmonic curves. All take HSE06's electron–phonon coupling with the bands within 26 meV of the edge, uncorrected for the cell's charge, and a point charge's Sommerfeld factor at HSE06's harmonic mean mass. That analysis is by our own code. There is no spin–orbit coupling, dispersion term, vibrational entropy or narrowing of the gap by vibrations.", "lab_check": {"result": "This kind missed most of the marks that were set before it was compared with measurements. Only its levels passed. The figures are HSE06's, mostly for Si, Ge and GaN, and no gate oxide or silicon nitride was checked.", "levels": "Passed in HSE06 and DD-r²SCAN, and missed in the other two. 55 of 57 were found, and missed by 0.13 eV on average (10% of the gap), and by up to 0.67. DD-r²SCAN's missed by 0.13, HISS's by 0.18 and r²SCAN's by 0.28. Differences within a host missed by 0.14 eV, which is 90% of their mean size, though those over 0.2 eV had the right sign in 93% of pairs. The only three in oxides (Ga₂O₃ and ZnO) were all about 0.4 eV too shallow (34 to 71% of their depth). HSE06's gaps of GaN and AlN are 8% too narrow, and the other hybrids' 5 to 16% too wide. Oxides' gaps may be further off.", "relaxation_energies": "Missed. 20 were too large by 0.17 eV on average (53% of the measured mean), as an offset and not a factor, and the other hybrids' were larger still. In GaN about 0.07 eV of that comes from how the measured ones are defined. Changes within a host were good to 28%, and those over 0.1 eV had the right sign in 96% of pairs. Ten phonon energies were 37% too low, largely as they leave out the ions beyond the cell.", "light": "Missed. All 16 energies were too low, by 0.45 eV on average (17%; DD-r²SCAN's missed by 12% and HISS's by 11%) and by up to 1.3 in ZnO, though changes over 0.2 eV within a host all had the right sign. Ten widths in GaN were within 11% on average, but their order was unreliable.", "cross_sections": "Missed badly. 30 of 44 got a value. The 16 that release under three times their relaxation energy were off by a median factor of 10, and by up to 10⁵. The other 14 were off by a median factor of about 6,000, and by up to 10¹⁰ or more, nearly all too low, as were all 7 at attractive centres.", "barriers": "Missed. The cross-sections' own had a value for only 11, which missed by 0.02 eV on average, or as much as their size. Of the 16 classical barriers on the curves, 8 were under 0.1 eV, and the rest were 0.12 to 2.3 eV. So a high barrier or a small cross-section here doesn't show that the real capture is slow."}, "known_error": "A random sample, of 69 levels of 25 defects, was repeated in HSE06 in a cell about twice as large, at one k-point. In gaps over 2 eV the levels moved by 0.3% of the gap on average, the relaxation energies by 1.5% of their mean and the barriers by 5% of theirs. In narrower gaps those were 1.3%, 7% and 27%, the last mostly in a few cases. Cross-sections typically moved under twofold, but at worst by over 10⁵ (in Ge). By the later, fuller set of those repeats, about one in nine distances between the minima, and one in seven Huang–Rhys factors, moved by 10% or more. Searching 26 crossings in all coordinates changed their barriers by about 20% of their mean, and lowered 5 by over 0.1 eV. In a small cell, VASP's HSE06 repeated 172 sums of the two relaxation energies to 0.3% of their mean in the wider gaps, and to 0.5% in the narrower. In one more it ended in another electronic state, and was 55% higher. A barrier that rests on an extended curve is rough. Searching 47 defects again, with three times the random moves, found a state that was over 0.1 eV lower at 5 of their 154 stable charges (3%), all in oxides.", "definitions": "Q is the mass-weighted distance along the straight line from the higher charge's minimum (x = 0) to the lower's (x = 1). A charge's relaxation energy is its energy at the other's structure above its own minimum. Its phonon energy is from the cell's curvature along Q about that minimum, and its Huang–Rhys factor counts the phonons in its relaxation. A barrier on the curves is the least classical energy at which the two states meet, with the carrier at its band's edge. Tunnelling or a crossing off the line can make a real activation energy far lower, and a repulsive centre's field adds to it. Marcus's is (released − λ)²/4λ, for the mean relaxation energy λ, where the two are within twofold. A capture is inverted if it releases more than the final charge's relaxation energy. Light's energies are vertical ones, between the level and that band's edge. They're given where they lie in the gap and both charges keep the carrier on the defect, and don't show that it glows. A width is at half height, for a Gaussian. It takes one vibration along the line for all those in the cell, and so is narrower than they would give wherever soft and stiff ones both take part. A cross-section is for direct capture by many phonons alone, into one final structure, and is the coefficient over √(3kT/m), with the density-of-states mass. It leaves out capture through excited or hydrogen-like states, other vibrations, Auger capture and light, so a real one can be far larger. The carrier is taken to be in its band, though many oxides trap holes by themselves. A host's atom between the sites, with an empty site beside it, has sometimes just swung aside by about 1 Å, with its bonds whole. A small v is a vacancy.", "notes_with_values_in_HSE06_unless_they_name_another_method": ["Some of these results are doubtful; see the notes after them."], "band_gap_eV": {"HSE06": 7.82, "DD-r²SCAN": 10.58, "HISS": 8.97, "r²SCAN": 6.61}, "level_above_valence_band_eV": {"HSE06": 6.44, "DD-r²SCAN": 8.18, "HISS": 7.28, "r²SCAN": 5.42}, "distance_between_the_minima_u½Å": {"HSE06": 10.51, "DD-r²SCAN": 10.8, "HISS": 10.63, "r²SCAN": 10.26}, "longest_move_of_an_atom_Å": {"HSE06": 0.62, "DD-r²SCAN": 0.62, "HISS": 0.61, "r²SCAN": 0.61}, "part_of_each_relaxation_energy_from_ions_beyond_the_cell_eV": 0.33, "states": [{"charge": 0, "net_spin_μB": 0, "structure_in_HSE06": "One Pt lies between the sites, with 2 O at 1.99 to 2.07 Å and 1 Si at 2.33 Å.", "relaxation_energy_eV": {"HSE06": 2.04, "DD-r²SCAN": 2.09, "HISS": 2.13, "r²SCAN": 2.0}, "phonon_energy_meV": {"HSE06": 14, "DD-r²SCAN": 14, "HISS": 14, "r²SCAN": 14}, "Huang_Rhys_factor": {"HSE06": 120.0, "DD-r²SCAN": 130.0, "HISS": 130.0, "r²SCAN": 120.0}}, {"charge": -1, "net_spin_μB": 1, "structure_in_HSE06": "One Pt lies between the sites, with 1 Si at 2.20 Å and 4 O at 2.35 to 2.84 Å.", "relaxation_is_a_rough_one_from_an_extended_curve_in": "HSE06, HISS and r²SCAN", "relaxation_energy_eV": {"HSE06": 2.13, "DD-r²SCAN": 2.4, "HISS": 2.37, "r²SCAN": 2.12}, "phonon_energy_meV": {"HSE06": 12, "DD-r²SCAN": 12, "HISS": 12, "r²SCAN": 12}, "Huang_Rhys_factor": {"HSE06": 160.0, "DD-r²SCAN": 170.0, "HISS": 170.0, "r²SCAN": 160.0}}], "electron_capture": {"reaction": "Pt_i(0) + e⁻ → Pt_i(-1)", "centre": "neutral", "energy_released_eV": {"HSE06": 1.39, "DD-r²SCAN": 2.4, "HISS": 1.7, "r²SCAN": 1.19}, "barrier_rests_on_an_extended_curve_in": "HISS and r²SCAN", "barrier_on_the_curves_eV": {"HSE06": 0.09, "DD-r²SCAN": 0.0, "HISS": 0.06}, "Marcus's_barrier_eV": {"HSE06": 0.06, "DD-r²SCAN": 0.0, "HISS": 0.03, "r²SCAN": 0.09}, "absorbed_light_that_frees_the_carrier_eV": {"HSE06": 3.43, "DD-r²SCAN": 4.49, "HISS": 3.83, "r²SCAN": 3.18}, "doubts_on_the_cross_section": "A value over 8.7e-14 cm² passes what s-wave scattering allows at 300 K, so it only shows that the capture is very fast.", "direct_multiphonon_cross_section_at_300_K_cm²": {"HSE06": 5.5e-15, "DD-r²SCAN": 1.4e-13, "HISS": 1.4e-14, "r²SCAN": 1.4e-15}, "its_range_among_the_hybrids_in_decades": 1.4, "in_HSE06": {"coupling_eV_per_u½Å": 0.03, "coupling_taken_at": "Pt_i(-1)", "Sommerfeld_factor_at_300_K": 1.0, "coefficient_at_300_K_cm³_per_s": 9.2e-08, "cross_section_cm²": {"150 K": 1.8e-15, "450 K": 8.3e-15}, "its_activation_energy_near_300_K_eV": 0.03}}, "hole_capture": {"reaction": "Pt_i(-1) + h⁺ → Pt_i(0)", "centre": "attractive", "energy_released_eV": {"HSE06": 6.44, "DD-r²SCAN": 8.18, "HISS": 7.28, "r²SCAN": 5.42}, "barrier_rests_on_an_extended_curve_in": "HSE06, DD-r²SCAN and HISS", "barrier_on_the_curves_eV": {"HSE06": "over 2.5", "DD-r²SCAN": "over 2.5", "HISS": "over 2.5", "r²SCAN": "not found, as too few points count"}, "Marcus's_barrier_eV": {"HSE06": 2.26, "DD-r²SCAN": "over 2.5", "HISS": "over 2.5", "r²SCAN": 1.38}, "emitted_light_eV": {"HSE06": 4.39, "DD-r²SCAN": 6.09, "HISS": 5.15, "r²SCAN": 3.42}, "its_width_at_0_K_eV": {"HSE06": 0.53, "DD-r²SCAN": 0.54, "HISS": 0.54, "r²SCAN": 0.53}, "absorbed_light_that_frees_the_carrier_eV": {"DD-r²SCAN": 10.58}, "doubts_on_the_cross_section": "In HSE06 the capture releases over three times its relaxation energy, where one vibration gives far too little, and other routes usually take over. An attractive centre often captures much faster through its hydrogen-like states.", "direct_multiphonon_cross_section_at_300_K_cm²": {"HSE06": "under 1e-24", "DD-r²SCAN": "under 1e-24", "HISS": "under 1e-24"}, "in_HSE06": {"coupling_eV_per_u½Å": 0.0034, "coupling_taken_at": "Pt_i(-1)", "Sommerfeld_factor_at_300_K": 63.0}}, "agreement_between_methods": {"the_level_lies": {"in the gap's upper half": "HSE06, DD-r²SCAN, HISS and r²SCAN"}, "the_lower_barrier_on_the_curves_is": {"the electron's": "HSE06, DD-r²SCAN and HISS"}, "the_electron's_capture_is": {"not inverted": "HSE06, HISS and r²SCAN", "inverted": "DD-r²SCAN"}, "the_hole's_capture_is": {"inverted": "HSE06, DD-r²SCAN, HISS and r²SCAN"}, "range_of_λ_among_the_hybrids_as_percent_of_its_mean": 7}, "atoms_in_HSE06": {"orbital_that_takes_the_carrier": "By Löwdin's projections at x = 0.5 and one k-point, which can make like atoms differ, it has 50% on Pt1 (mostly s), 17% on O1 (mostly p) and 12% on Si1 (mostly p), and 1% on the half of the atoms that is furthest from the defect.", "bonds_and_near_distances_that_change_most_Å_from_0_to_-1": ["O1–Pt1 1.987 → 2.351", "O2–Pt1 2.075 → 2.345", "Si1–Pt1 2.325 → 2.197", "Si1–O3 1.655 → 1.721", "Si1–O1 1.805 → 1.869", "O2–Si2 1.671 → 1.620"], "columns": "atom | place at x = 0, in Å from the defect's middle | move to x = 1, in Å | moments at x = 0 and 1, in μB | Bader charges likewise", "nearest_atoms": ["Pt1 | 0.00 0.00 0.00 | -0.06 0.05 0.61 | 0.00 0.54 | -0.15 -0.71", "O1 | 1.70 0.90 -0.49 | 0.00 0.13 -0.10 | 0.00 0.17 | -1.49 -1.54", "O2 | -1.72 -1.12 0.30 | -0.11 -0.30 -0.11 | 0.00 0.03 | -1.59 -1.67", "Si1 | 1.16 1.75 1.00 | 0.02 0.07 0.01 | 0.00 0.06 | 3.25 3.17", "O3 | 0.33 1.61 2.43 | 0.12 0.44 0.13 | 0.00 0.04 | -1.67 -1.66", "Si2 | -1.25 -2.58 0.97 | -0.06 -0.20 -0.07 | 0.00 0.01 | 3.35 3.35"]}, "curves_in_HSE06": {"columns": "x | Q in u½Å | the cell's energy in eV above its own minimum, of Pt_i(0) | of Pt_i(-1). Brackets mark a point that the curve leaves out, as one charge's electrons are changing their state there or before it, and a dash one that wasn't obtained.", "points": ["-1.01 | -10.59 | 2.550 | –", "-0.72 | -7.55 | 1.377 | –", "-0.47 | -4.90 | 0.596 | (2.529)", "-0.24 | -2.48 | 0.153 | (2.065)", "0.00 | 0.00 | 0.000 | (1.686)", "0.17 | 1.75 | 0.072 | 1.289", "0.33 | 3.50 | 0.271 | 0.851", "0.50 | 5.25 | 0.565 | 0.479", "0.67 | 7.01 | 0.919 | 0.210", "0.83 | 8.76 | 1.304 | 0.051", "1.00 | 10.51 | 1.713 | 0.000", "1.27 | 13.39 | 2.464 | 0.133", "1.58 | 16.64 | 3.494 | 0.601", "1.89 | 19.83 | 4.762 | 1.419", "2.18 | 22.96 | (6.333) | 2.641"]}, "host_crystal": {"primitive_cell_Å": ["4.9192 0.0000 0.0000", "-2.4596 4.2602 0.0000", "0.0000 0.0000 5.4160"], "supercell_matrix": [[-2, 1, 0], [-2, -3, 0], [2, 1, 2]], "nearest_image_Å": 13, "means_over_directions_in_r²SCAN": {"optical_permittivity": 2.4, "static_permittivity": 4.5, "mean_longitudinal_optical_phonon_meV": 124}, "masses_of_one_band_and_valley_in_HSE06": {"electron": {"density_of_states": 0.49, "harmonic_mean": 0.49}, "hole": {"density_of_states": 4.2, "harmonic_mean": 3.0}}}, "notes_on_the_results": {"notes_with_values_in_HSE06_unless_they_name_another_method": ["Pt_i(-1) is never the lowest charge (a negative U), by at least 0.45 eV: 0 and -2 are equal at 5.99 eV from the valence band's edge.", "In HSE06, DD-r²SCAN, HISS and r²SCAN an atom moves by over 0.6 Å, so one straight vibration describes the change only roughly.", "A level that involves a strongly relaxed state can depend on the cell. "]}, "run_times": ["HSE06 relaxation and search for lower electronic states in our DFT code, 3 runs (145 atoms): 16 to 23 s each on one H200.", "HSE06 in our DFT code: both charges' relaxations, the points of both curves, and the searches for lower electronic states (145 atoms): 165 s on one H200.", "HSE06 relaxation of the perfect supercell, and band edges in the primitive cell, in our DFT code (144 atoms): 15 s on one H200.", "HSE06 electron–phonon couplings with the band edges in our DFT code (145 atoms): 102 s on one H200.", "DD-r²SCAN in our DFT code: both charges' relaxations, the points of both curves, and the searches for lower electronic states (145 atoms): 242 s on one H200.", "DD-r²SCAN relaxation of the perfect supercell, and band edges in the primitive cell, in our DFT code (144 atoms): 16 s on one H200.", "HISS in our DFT code: both charges' relaxations, the points of both curves, and the searches for lower electronic states (145 atoms): 193 s on one H200.", "HISS relaxation of the perfect supercell, and band edges in the primitive cell, in our DFT code (144 atoms): 24 s on one H200.", "r²SCAN in our DFT code: both charges' relaxations, the points of both curves, and the searches for lower electronic states (145 atoms): 408 s on 32 vCPUs (AMD EPYC).", "r²SCAN relaxation of the perfect supercell, and band edges in the primitive cell, in our DFT code (144 atoms): 10 s on 32 vCPUs (AMD EPYC)."]}